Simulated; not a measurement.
{"formula": "Rb3NpO4(OH)2·3H2O", "space_group": "C2/c", "property": "Mössbauer parameters", "of": {"nucleus": "237Np"}, "method": {"name": "r²SCAN", "program": "dft", "known_error": "In our tests its isomer shifts missed 6 measured ones by 6 mm/s on average, of a range of 92."}, "notes": ["The parameters are for atoms at rest. They are calculated with harder PAW data than usual. Velocities are for the γ ray of 59.54 keV. The coupling is eQVzz, for the ground level's tabulated quadrupole moment Q of +3886 mb (Stone, IAEA, INDC(NDS)-0833, 2021).", "The isomer shift is against NpAl₂, from the density at the nucleus by a straight line that is fitted to the measured shifts of 6 sites. So few sites, of which only one is in a metal, make the known error itself unsure. The one of Np(VI) was missed by 16 mm/s when it was left out of the fit. We haven't compared this nucleus's calculated couplings with measured ones.", "Spin–orbit coupling is left out, which can move the gradients at and beside Np. In our tests it moved some heavy elements' by next to nothing, and Bi's in Bi₂Se₃ by over half.", "The remaining notes are on the crystal's structure and ground state.", "Where empty 5f levels set the gap, that in r²SCAN can be far narrower than a hybrid functional's, and we haven't tested it against measurement.", "With spin–orbit coupling a gap in r²SCAN is usually too narrow, so it needn't be nearer the real one than the gap without."], "structure": {"cell": {"a": 12.204, "b": 11.001, "c": 7.824, "beta": 92.11}, "sites": [["Rb", "4e", 0, 0.0612, 0.25], ["Rb", "8f", 0.2, 0.4081, 0.4575], ["Np", "4c", 0.25, 0.25, 0], ["O", "4e", 0, 0.5126, 0.25], ["O", "8f", 0.0744, 0.3458, 0.9959], ["O", "8f", 0.0766, 0.1764, 0.5715], ["O", "8f", 0.1872, 0.117, 0.876], ["O", "8f", 0.2211, 0.1745, 0.2079], ["H", "8f", 0.0179, 0.2388, 0.5568], ["H", "8f", 0.0299, 0.4313, 0.842], ["H", "8f", 0.0561, 0.3896, 0.0987], ["H", "8f", 0.1028, 0.1764, 0.6909]], "relaxed_in": "r²SCAN", "starting_structure": "a calculated one from the Materials Project"}, "values": {"sites": {"Np": {"isomer_shift_mm_per_s": -77, "quadrupole_coupling_mm_per_s": -132.74, "Vzz_1e21_V_per_m2": -67.8, "asymmetry": 0.37, "Vzz_axis": "at 89° to its shortest bond (to O)"}}}, "ground_state": {"method": "r²SCAN", "program": "dft", "energy_above_hull_meV_per_atom": 0, "magnetic_order": "none"}, "run_times": {"this_property": ["r²SCAN single point with electric field gradients (42 atoms, 80 k-points, 800 eV cutoff): 81 s on 16 vCPUs (AMD EPYC)."]}}